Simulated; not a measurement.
{"series": "recombinative desorption, as the site changes (reaction: Br* + H* → HBr(g); crystal: Si; face: (001)-2×1; cover of the other sites: none; site's atoms: Si and Ge)", "what_changes": "the site", "about": "These values are gathered from the members' own records, and the series may have further members that aren't given here. A pair of members is compared in the methods that have both. The methods disagree on it if two put it in opposite orders, each by more than any stated margin, and it's otherwise too close to tell if one is within that margin. Signs are counted likewise. A percentage is null where the mean size is within the margin. Agreement between methods doesn't show that they're right.", "quantities": [{"quantity": "the largest rise on the whole way from the reactants to the products, any desorption included, in eV", "methods_and_checks": ["Plane-wave PAW DFT on slabs in the DFT code, with no zero-point terms. A learned potential proposed the structures, r²SCAN+rVV10 converged them, and any other method is a single point on those. This sort of step missed our check against measurements. Against 6 measured barriers to the desorption of H₂ from Si, Ge and diamond, and of HCl and HBr from Ge, with zero-point terms added and the lowest of our mechanisms for each, r²SCAN+rVV10 was off by 0.33 eV on average (15% of their mean size), and too high in 4. On the same structures the error was 0.34 eV (15%) in HSE06-D3(BJ), 0.43 eV (19%) in rev-vdW-DF2, 0.49 eV (21%) in RPBE. Of 8 differences over 0.3 eV between those cases, r²SCAN+rVV10 had the right sign in 8, and was off by 0.63 eV (39%) on average. Most of the references rest on desorption peaks with an assumed prefactor, and are uncertain by about 15%. The largest misses, on diamond, are each for one mechanism. RPBE has no dispersion term, so can put a state that dispersion binds, as it does a large adsorbed molecule, far too high. The methods' agreement is therefore also counted without it."], "members": [{"member": "at neighbouring atoms of two dimers in one row (Si–Br and Ge–H)", "note": "No saddle was found. Its own record lists a doubt.", "r²SCAN+rVV10": 2.42, "HSE06-D3(BJ)": 2.36, "rev-vdW-DF2": 1.92, "RPBE": 1.55}, {"member": "at the two atoms of one dimer (Si–Br and Ge–H)", "note": "No saddle was found. Its own record lists a doubt.", "r²SCAN+rVV10": 2.55, "HSE06-D3(BJ)": 2.54, "rev-vdW-DF2": 2.23, "RPBE": 1.87}], "agreement": {"margin": 0.03, "all methods but RPBE": {"on_each_member's_sign": {"agree": 2, "disagree": 0}, "on_each_pair's_order": {"agree": 1, "disagree": 0}}, "all methods": {"on_each_member's_sign": {"agree": 2, "disagree": 0}, "on_each_pair's_order": {"agree": 1, "disagree": 0}}, "HSE06-D3(BJ) against r²SCAN+rVV10": {"on_each_member's_sign": {"agree": 2, "disagree": 0}, "on_each_pair's_order": {"agree": 1, "disagree": 0}, "mean_difference": -0.035, "mean_absolute_difference_as_percent_of_the_mean_size": 1.4, "mean_absolute_difference_in_changes_between_members_as_percent_of_their_mean_size": 38.5}, "rev-vdW-DF2 against r²SCAN+rVV10": {"on_each_member's_sign": {"agree": 2, "disagree": 0}, "on_each_pair's_order": {"agree": 1, "disagree": 0}, "mean_difference": -0.41, "mean_absolute_difference_as_percent_of_the_mean_size": 16.5, "mean_absolute_difference_in_changes_between_members_as_percent_of_their_mean_size": 138.5}, "RPBE against r²SCAN+rVV10": {"on_each_member's_sign": {"agree": 2, "disagree": 0}, "on_each_pair's_order": {"agree": 1, "disagree": 0}, "mean_difference": -0.775, "mean_absolute_difference_as_percent_of_the_mean_size": 31.2, "mean_absolute_difference_in_changes_between_members_as_percent_of_their_mean_size": 146.2}}}, {"quantity": "the reaction energy, in eV", "methods_and_checks": ["Plane-wave PAW DFT on slabs in the DFT code, with no zero-point terms. A learned potential proposed the structures, r²SCAN+rVV10 converged them, and any other method is a single point on those. This sort of step missed our check against measurements. Against 6 measured barriers to the desorption of H₂ from Si, Ge and diamond, and of HCl and HBr from Ge, with zero-point terms added and the lowest of our mechanisms for each, r²SCAN+rVV10 was off by 0.33 eV on average (15% of their mean size), and too high in 4. On the same structures the error was 0.34 eV (15%) in HSE06-D3(BJ), 0.43 eV (19%) in rev-vdW-DF2, 0.49 eV (21%) in RPBE. Of 8 differences over 0.3 eV between those cases, r²SCAN+rVV10 had the right sign in 8, and was off by 0.63 eV (39%) on average. Most of the references rest on desorption peaks with an assumed prefactor, and are uncertain by about 15%. The largest misses, on diamond, are each for one mechanism. RPBE has no dispersion term, so can put a state that dispersion binds, as it does a large adsorbed molecule, far too high. The methods' agreement is therefore also counted without it."], "members": [{"member": "at neighbouring atoms of two dimers in one row (Si–Br and Ge–H)", "note": "Its own record lists a doubt.", "r²SCAN+rVV10": 2.42, "HSE06-D3(BJ)": 2.36, "rev-vdW-DF2": 1.92, "RPBE": 1.55}, {"member": "at the two atoms of one dimer (Si–Br and Ge–H)", "note": "Its own record lists a doubt.", "r²SCAN+rVV10": 2.55, "HSE06-D3(BJ)": 2.54, "rev-vdW-DF2": 2.23, "RPBE": 1.87}], "agreement": {"margin": 0.03, "all methods but RPBE": {"on_each_member's_sign": {"agree": 2, "disagree": 0}, "on_each_pair's_order": {"agree": 1, "disagree": 0}}, "all methods": {"on_each_member's_sign": {"agree": 2, "disagree": 0}, "on_each_pair's_order": {"agree": 1, "disagree": 0}}, "HSE06-D3(BJ) against r²SCAN+rVV10": {"on_each_member's_sign": {"agree": 2, "disagree": 0}, "on_each_pair's_order": {"agree": 1, "disagree": 0}, "mean_difference": -0.035, "mean_absolute_difference_as_percent_of_the_mean_size": 1.4, "mean_absolute_difference_in_changes_between_members_as_percent_of_their_mean_size": 38.5}, "rev-vdW-DF2 against r²SCAN+rVV10": {"on_each_member's_sign": {"agree": 2, "disagree": 0}, "on_each_pair's_order": {"agree": 1, "disagree": 0}, "mean_difference": -0.41, "mean_absolute_difference_as_percent_of_the_mean_size": 16.5, "mean_absolute_difference_in_changes_between_members_as_percent_of_their_mean_size": 138.5}, "RPBE against r²SCAN+rVV10": {"on_each_member's_sign": {"agree": 2, "disagree": 0}, "on_each_pair's_order": {"agree": 1, "disagree": 0}, "mean_difference": -0.775, "mean_absolute_difference_as_percent_of_the_mean_size": 31.2, "mean_absolute_difference_in_changes_between_members_as_percent_of_their_mean_size": 146.2}}}]}